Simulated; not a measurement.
{"formula": "Li2Pd", "space_group": "P6/mmm", "property": "relaxed structure and formation energy", "method": {"name": "r²SCAN", "program": "dft", "known_error": "On alloys and other crystals with few anions or none in our tests, it missed measured formation enthalpies by 0.05 eV per atom and volumes by 1.5% on average. Its competing phases and elements may have used one too. Put on one zero, their energies agreed within 0.13 meV per atom in nine of ten, but about one magnetic run in fifty ended in another state."}, "notes": ["A learned potential took the relaxation's first steps, and DFT finished it. No distortion of lower symmetry was looked for, except any that an order of spins or orbitals brings, so the crystal may be unstable against one.", "The hull is built from a list of measured and predicted phases of these elements, in the same method. Most of those were relaxed by a learned potential and then loosely by DFT, which in a few left the potential's cell as it was.", "In our tests the cohesive energies of 22 transition metals missed by 0.4 eV per atom on average, and a compound carries its elements' errors in proportion.", "The states at the Fermi level are averaged over about 0.1 eV.", "The formation energy is relative to bcc Li and fcc Pd (ferromagnetic in r²SCAN, unlike the real metal; the moments lower it by about 10 meV per atom)."], "structure": {"cell": {"a": 4.224, "c": 2.682}, "sites": [["Li", "2c", "1/3", "2/3", 0], ["Pd", "1b", 0, 0, 0.5]], "relaxed_in": "r²SCAN", "before_relaxation": {"source": "a measured one from the Crystallography Open Database", "space_group": "P6/mmm", "cell": {"a": 4.222, "c": 2.724}, "sites": [["Li", "2c", "1/3", "2/3", 0], ["Pd", "1b", 0, 0, 0.5]]}}, "values": {"formation_energy_eV_per_atom": -0.343, "energy_above_hull_meV_per_atom": 0, "cohesive_energy_eV_per_atom": 2.76, "band_gap_eV": 0.0, "states_at_fermi_level_per_eV_per_atom": 0.23, "unenhanced_sommerfeld_coefficient_mJ_per_K2_per_mol_of_atoms": 0.53, "density_g_per_cm3": 4.82, "volume_Å3_per_atom": 13.82, "magnetic_order": "none", "dimensions_of_bonding": 3, "is_polar": false, "nearest_neighbours_Å": {"Li–Li": 2.44, "Pd–Pd": 2.68}, "neighbours": {"Li": "5 Li (3 at 2.44 and 2 at 2.68 Å) and 6 Pd at 2.78 Å", "Pd": "2 Pd at 2.68 Å and 12 Li at 2.78 Å"}, "lowest_mixture_of_other_formulas": [{"formula": "Li5Pd2", "space_group": "R-3m", "share_of_atoms": 0.778, "formation_energy_eV_per_atom": -0.294, "structure_is_from": "OQMD"}, {"formula": "LiPd", "space_group": "P-6m2", "share_of_atoms": 0.222, "formation_energy_eV_per_atom": -0.413, "structure_is_from": "the Materials Project"}], "energy_above_that_mixture_meV_per_atom": -23}, "measured": ["Measured at an unlisted temperature: a = 4.222 Å and c = 2.724 Å (Loebich and Raub, Journal of the Less-Common Metals 55, 67, 1977; COD 1538637). The relaxed volume is 1.4% smaller.", "Measured: volume 14.09 Å³/atom (diffraction).", "Measured: volume 14.02 Å³/atom (diffraction)."], "notes_on_the_results": {"notes": ["Another structure of this formula, one from Alexandria in space group C2/m, lies 4 meV per atom below the crystal, which counts as a tie, and has nearly the same volume.", "The relaxed crystal is itself among the listed phases, one from the Materials Project, and the Materials Project or the COD lists a sample in its space group.", "No lower state came from starting with parallel spins."]}, "run_times": {"relaxation_and_ground_state": ["r²SCAN single point, 4 runs (3 atoms): from 5 s (1,053 k-points, light settings) to 7 s (1,053 k-points, spin-polarised, light settings) on 4 vCPUs (AMD EPYC), summing to 24 s.", "r²SCAN relaxation (3 atoms, 1,134 k-points, 6 steps): 10 s on 4 vCPUs (AMD EPYC).", "r²SCAN relaxation (3 atoms, 6,400 k-points, 7 steps): 7 s on 16 vCPUs (AMD EPYC).", "r²SCAN single point with band energies (3 atoms, 1,215 k-points, bands at 398 k-points): 8 s on 4 vCPUs (AMD EPYC).", "Together these used 4.7 vCPU-minutes."]}}